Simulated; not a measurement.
{"formula": "ThFePN", "space_group": "P4/nmm", "property": "band gap", "method": {"name": "HSE06, without phonons or spin–orbit coupling", "program": "dft", "known_error": "In our tests on 44 magnetic insulators of 3d metals, HSE06 missed the measured gap, mostly an edge of absorption, by 0.7 eV on average, and was usually too wide."}, "notes": ["Whether the gap is direct is judged in the zone of the magnetic cell, which is twice as large as the crystal's primitive cell and folds its bands.", "HSE06 can open a false gap in a magnetic chalcogenide, pnictide or intermetallic compound of V, Cr, Fe, Co or Ni that is really a metal, or make a real gap far too wide: in one of our tests three times the measured one.", "HSE06 with spin–orbit coupling isn't set up here for magnets.", "Spin–orbit coupling, which is left out, may change this gap.", "The remaining notes are on the crystal's structure and ground state.", "In square sheets of Fe in tetrahedra, r²SCAN gives moments that are too large, and often a gap. Real crystals with such sheets are mostly metals, with smaller moments or, as in FeSe and LiFeAs, no magnetic order.", "r²SCAN can give a metal moments that are too large, or that the real one lacks, and can choose the wrong order."], "caution": "The crystal's structure or ground state is in some doubt; see the notes after the results.", "values": {"band_gap_eV": 0.76, "gap_type": "indirect", "least_direct_gap_eV": 0.94, "band_gap_with_spin_orbit_eV": null}, "structure": {"origin_choice": 2, "cell": {"a": 4.002, "c": 8.516}, "sites": [["Th", "2c", 0.25, 0.25, 0.3613], ["Fe", "2a", 0.75, 0.25, 0], ["P", "2c", 0.25, 0.25, 0.8601], ["N", "2b", 0.75, 0.25, 0.5]], "relaxed_in": "r²SCAN", "starting_structure": "a calculated one from the Alexandria database"}, "ground_state": {"method": "r²SCAN", "program": "dft", "energy_above_hull_meV_per_atom": 0, "band_gap_eV": 0.0, "band_gap_with_spin_orbit_eV": 0.0, "magnetic_order": "antiferromagnetic"}, "notes_on_the_results": {"notes": ["The structure was relaxed as a metal's, since r²SCAN leaves it no gap.", "The remaining notes are on the crystal's structure and ground state.", "In its magnetic order, a distortion strains the crystal by up to 0.7%, which is averaged out in the structure that is given."]}, "run_times": {"this_property": ["HSE06 single point with band energies, 2 runs (16 atoms, 64 k-points, spin-polarised): 1.7 min (bands at 9 k-points) and 1.9 min (bands at 4 k-points) on 16 vCPUs (Intel Xeon).", "HSE06 single point with band energies (16 atoms, 64 k-points, bands at 4 k-points, spin-polarised): 66 s on 32 vCPUs (Intel Xeon).", "PBEsol+U single point, 2 runs (16 atoms, 9 k-points, spin-polarised): 9 to 12 s each on 4 vCPUs (Intel Xeon).", "PBEsol+U search for the lowest filling of the orbitals (16 atoms, 9 k-points, spin-polarised, light settings): 21 s on 4 vCPUs (Intel Xeon).", "Together these used 96 vCPU-minutes."]}}